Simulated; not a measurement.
{"formula": "C12H16Cl3Cu3N4", "space_group": "P-1", "property": "effective masses", "method": {"name": "r²SCAN+rVV10 without spin–orbit coupling or phonons, as the bare bands' conductivity masses, averaged over each edge's carriers at 300 K", "program": "The DFT code and BoltzTraP2 26.3.1"}, "notes": ["A carrier's mass is the harmonic mean over directions.", "The distance to the next band is the least at one k-point, among the states within 0.1 eV of the edge.", "A density-of-states mass gives the effective density of states at 300 K, and can lie under the conductivity mass where a band isn't parabolic.", "Values are capped at 50 mₑ. A heavier mass is only rough, and the interpolation's noise can make it far too light.", "Coordinates of k are in the reciprocal axes of the conventional cell.", "The remaining notes are on the crystal's structure and ground state.", "r²SCAN binds monovalent Cu in halides too weakly against divalent Cu and the metal, by 0.3 to 0.5 eV for each Cu atom in our tests against measurement. So it makes the real CuCl, CuBr and CuI unstable, and halides with less Cu too stable.", "r²SCAN+rVV10 puts Cu's and Ag's filled d levels too high, so such a compound's gap is typically 0.6 to 1.1 eV too narrow, and can close."], "caution": "Some of these results are doubtful; see the notes after them.", "structure": {"cell": {"a": 6.995, "b": 9.04, "c": 12.876, "alpha": 83.22, "beta": 85.95, "gamma": 82.18}, "sites": [["N", "2i", 0.0407, 0.2327, 0.014], ["N", "2i", 0.1247, 0.8652, 0.152], ["N", "2i", 0.3711, 0.2371, 0.4469], ["N", "2i", 0.4039, 0.8463, 0.3802], ["H", "2i", 0.0773, 0.6847, 0.5222], ["H", "2i", 0.0928, 0.733, 0.3837], ["H", "2i", 0.1424, 0.0098, 0.8209], ["H", "2i", 0.1621, 0.5568, 0.898], ["H", "2i", 0.1843, 0.0928, 0.5225], ["H", "2i", 0.2051, 0.5578, 0.4399], ["H", "2i", 0.2872, 0.0904, 0.9733], ["H", "2i", 0.3188, 0.5073, 1.0031], ["H", "2i", 0.2859, 0.6496, 0.6833], ["H", "2i", 0.3724, 0.6463, 0.9006], ["H", "2i", 0.3493, 0.4998, 0.6073], ["H", "2i", 0.3851, 0.0186, 0.6763], ["H", "2i", 0.4456, 0.5985, 0.1482], ["H", "2i", 0.4833, 0.7834, 0.1675], ["H", "2i", 0.476, 0.2796, 0.9591], ["H", "2i", 0.4744, 0.4453, 0.3162], ["Cu", "2i", 0.1583, 0.2803, 0.1356], ["Cu", "2i", 0.2123, 0.2719, 0.329], ["Cu", "2i", 0.2386, 0.9346, 0.2687], ["C", "2i", 0.0608, 0.0883, 0.8699], ["C", "2i", 0.141, 0.1341, 0.953], ["C", "2i", 0.1427, 0.7162, 0.0091], ["C", "2i", 0.171, 0.6771, 0.4509], ["C", "2i", 0.2275, 0.7691, 0.091], ["C", "2i", 0.2546, 0.6, 0.9488], ["C", "2i", 0.3168, 0.1403, 0.528], ["C", "2i", 0.3508, 0.7453, 0.4591], ["C", "2i", 0.4036, 0.5951, 0.635], ["C", "2i", 0.4324, 0.7155, 0.1131], ["C", "2i", 0.4273, 0.0996, 0.613], ["C", "2i", 0.4637, 0.7036, 0.5465], ["Cl", "2i", 0.0135, 0.8984, 0.6642], ["Cl", "2i", 0.0955, 0.479, 0.2286], ["Cl", "2i", 0.4385, 0.1226, 0.1675]], "relaxed_in": "r²SCAN+rVV10", "starting_structure": "a measured one from the Crystallography Open Database"}, "values": {"electron_mass_mₑ": 8.9, "electron_masses_by_direction_mₑ": {"at 6° from [1−10]": 5.7, "at 22° from [110]": 8.1, "at 9° from the normal to the ab plane": 29}, "electron_density_of_states_mass_mₑ": 6.3, "effective_density_of_conduction_states_at_300_K_per_cm3": 4e+20, "conduction_bottom_at": "zone-boundary point k = (0.5, 0, 0)", "distance_to_the_next_conduction_band_eV": 0.0, "hole_mass_mₑ": "over 50", "hole_masses_by_direction_mₑ": {"at 14° from [101]": "over 50", "at 29° from [10−1]": "over 50", "at 14° from the normal to the ac plane": "over 50"}, "hole_density_of_states_mass_mₑ": 23, "effective_density_of_valence_states_at_300_K_per_cm3": 2.8e+21, "valence_top_at": "near k = (0.06, 0.22, 0.28)", "distance_to_the_next_valence_band_eV": 0.0}, "ground_state": {"method": "r²SCAN+rVV10", "program": "dft", "energy_above_hull_meV_per_atom": 209, "magnetic_order": "none"}, "notes_on_the_results": {"notes": ["Holes, whose edge lies at a point near k = (0.06, 0.22, 0.28): 59 mₑ at 14° from [101], 210 at 29° from [10−1] and 360 at 14° from the normal to the ac plane, with a harmonic mean of 120. Their density-of-states mass, with all bands and valleys, is 23.4 mₑ. At the edge's own wavevector, the next band lies 0.02 eV lower. Among the states within 0.1 eV of the edge, that vertical distance falls to zero.", "HSE06 puts the valence top at zone-boundary point k = (0.5, 0, 0), so the holes' masses may differ from these.", "The gap of these bands, 1.28 eV, is well under HSE06's with spin–orbit coupling, 2.50, so their edges may be other states than the real ones, or have other shapes.", "The remaining notes are on the crystal's structure and ground state.", "Its volume ends 8% smaller than in the measured structure from which it began. The calculation leaves out thermal and zero-point expansion."], "on_the_method": {"known_error": "We have no test on bands as narrow as its electrons' and holes', whose masses depend strongly on the functional, and whose real carriers often hop as small polarons."}}, "run_times": {"this_property": ["r²SCAN+rVV10 single point with band energies, 5 runs (76 atoms, 18 k-points): from 13 s (bands at 1 k-point) to 1.7 min (bands at 320 k-points) on 16 vCPUs (AMD EPYC), summing to 4.8 min.", "BoltzTraP2, band interpolation and Boltzmann transport (76 atoms, 10 bands, 207 irreducible k-points): 3 s on 4 vCPUs (AMD EPYC).", "Together these used 78 vCPU-minutes."]}}